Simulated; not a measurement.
{"formula": "ScHfB4", "space_group": "P6/mmm", "property": "optical response and colour of a metal", "method": {"name": "r²SCAN", "program": "dft", "known_error": "In our tests on 21 metals, its reflectance near 633 nm missed the measured one by 4 percentage points in the median, but by 19 to 28 in copper, TiN and AuAl₂, and in an earlier test by 38 in VN."}, "notes": ["The spectrum is that of independent particles, without local fields or spin–orbit coupling. The free electrons' damping isn't calculated, but taken as 0.1 eV. The transitions between bands are smeared by 0.1 eV, and their lifetimes, which would smooth peaks and dips, are left out.", "A reflectance is a flat surface's at normal incidence, and the colour is that of its mirror reflection in daylight. They and ε are means over polarisations. The film is free-standing and has that mean ε, and the sunlight is AM1.5G. The sphere is far smaller than the wavelength, and a value for a range is a mean over photon energy.", "The lowest plasmon is taken as the first energy at which ε₁ rises through zero with an ε₂ under 2, or under 5 if that zero is sharp. The strongest peak of energy loss can lie far higher."], "caution": "The crystal's structure or ground state is in some doubt; see the notes after the results.", "values": {"unscreened_plasma_energy_of_free_electrons_eV": 5.5, "least_unscreened_plasma_energy_over_polarisations_eV": 5.42, "polarisation_of_plasmon_and_onset": "none, as they are those of the mean ε", "lowest_plasmon_eV": 1.43, "interband_onset_eV": null, "width_of_clear_window_above_plasmon_eV": 0.0, "reflectance_percent": {"450 nm": 48, "550 nm": 40, "633 nm": 36, "650 nm": 35}, "permittivity_at_633_nm": {"ε1": 9.9, "ε2": 9.3}, "interband_ε2": {"0.5 eV": 14, "0.75 eV": 20, "1 eV": 5.7, "1.25 eV": 2.9, "1.5 eV": 3.5, "2 eV": 9.4, "3 eV": 15, "5 eV": 7.6}, "colour_CIELAB": {"L*": 69, "a*": 0, "b*": -8, "C*": 8}, "sunlight_absorbed_by_an_opaque_piece_percent": 50, "daylight_through_a_10_nm_film_percent": 34, "width_of_hyperbolic_range_eV": 0.0, "absorption_of_a_small_sphere_in_water_um2_per_um3": {"400 to 700 nm": 11, "700 to 1350 nm": 12}, "mean_interband_ε2_from_800_to_2500_nm": 9.1}, "structure": {"cell": {"a": 3.137, "c": 7.014}, "sites": [["Sc", "1a", 0, 0, 0], ["Hf", "1b", 0, 0, 0.5], ["B", "4h", "1/3", "2/3", 0.2519]], "relaxed_in": "r²SCAN", "starting_structure": "a calculated one, made by putting other elements into a structure from the Materials Project or the Crystallography Open Database and relaxing it with the learned potential PET-OMat"}, "ground_state": {"method": "r²SCAN", "program": "dft", "energy_above_hull_meV_per_atom": 5, "magnetic_order": "none"}, "notes_on_the_results": {"notes": ["The free electrons' plasma energy is 5.50 eV (5.5 across c and 5.4 along c). With the transitions between bands, the lowest plasmon lies at 1.43 eV, where the mean ε₁ rises through zero and ε₂, with the free electrons' part, is 4.2. With such a loss a zero counts only if its width is under a fifth of its energy, and this one's width is 0.26 eV, which depends on the assumed damping. By axis, the lowest plasmons are: 1.45 eV across c and 1.40 eV along c.", "Up to 8 eV, the mean ε₂ of the transitions between bands has local peaks of 21 at 0.7 eV and 18 at 2.7 eV. It is already over 1 at 0.3 eV, the lowest energy that is looked at, so no onset is given. It is over 1 at the plasmon, so no clear window, in which it would stay under 1, opens there.", "At 633 nm, depending on the polarisation, it reflects 38% across c and 33% along c, a contrast of 5 points.", "Between 0.5 and 5 eV, a small sphere of it in water absorbs with its most prominent peak at 1.33 eV, where its cross-section for each volume is 33 μm² per μm³ and ε is −2.3 + 3.3i for the polarisation that absorbs most. By 5 eV that cross-section has risen further, to 45. The sphere's plasmon needs ε₁ near −3.5 and a small ε₂.", "From 3.84 eV to 4.55 eV, ε₁ is negative for one polarisation and positive for another, and that is the widest of several such stretches. But to count as hyperbolic it has to be larger in size than ε₂ in both, and no such range is 0.05 eV wide. Within that stretch it comes nearest at 4.00 eV, where ε is 1.5 + 9.0i across c and −1.5 + 13i along c.", "The remaining notes are on the crystal's structure and ground state.", "Another structure of this formula, one from OQMD in space group Immm, lies 5 meV per atom below the crystal."]}, "run_times": {"this_property": ["r²SCAN single point with independent-particle optics (6 atoms, 1,176 k-points, 31 empty bands, k·p interpolation between the k-points): 9.8 min on 4 vCPUs (AMD EPYC)."]}}